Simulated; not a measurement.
{"formula": "VO2", "space_group": "Pca2_1", "property": "surface energy and band edges", "of": {"face": "(1 0 0)", "terminations": ["O, with O at 0.09 Å and V at 0.26 Å beneath it as cut", "O, with O at 0.09 Å and V at 0.26 Å beneath it as cut"]}, "method": {"name": "r²SCAN+U (U = 1 eV on V) on a slab, with HSE06 for the band edges that are marked so", "program": "dft", "known_error": "Magnets with a gap are untested, and on ten faces of other crystals ionisation energies were on average 0.8 eV too low in r²SCAN and 0.4 eV off in HSE06, and up to 1.7 and 1.1 too low. No slab in those tests had a U."}, "notes": ["The slab was started in the crystal's magnetic order, and no other was tried at the face.", "The band edges are the crystal's own, and leave out the face's states in the gap, which either side may hold.", "The moments are sizes, for each element's outermost atoms, however deep those lie. Each is within a sphere whose radius is about 0.4 of its atom's shortest bond, so a change in that bond at the face changes the value by that alone.", "The cut breaks 18.3 V–O (2.02 to 2.06 Å) bonds per nm², for the two new faces together.", "The slab's two sides end in the same planes, but their atoms may lie differently, so its energy and stress are their means, and any pair of numbers has one for each.", "The slab is bare and stoichiometric. A learned potential (PET-OMat) chose its cut and starting positions, from which r²SCAN+U relaxed it, with its middle held. A reconstruction may have been missed.", "The remaining notes are on the crystal's structure and ground state.", "r²SCAN+U can choose the wrong magnetic order, or give one to a crystal that really has none.", "A U can give moments to a compound with one d electron that really has none, as it does the metal SrVO₃, and VO₂, whose ions really pair.", "With a U, an order of the d orbitals can distort a crystal far more than it really does."], "caution": "Some of these results are doubtful; see the notes after them.", "structure": {"cell": {"a": 5.36, "b": 4.473, "c": 4.896}, "sites": [["V", "4a", 0.0823, 0.249, 0], ["O", "4a", 0.1143, 0.479, 0.3475], ["O", "4a", 0.1305, 0.0269, 0.6713]], "relaxed_in": "r²SCAN+U (U = 1 eV on V)", "starting_structure": "a calculated one from the Open Quantum Materials Database", "slab": {"atoms": 36, "thickness_A": 16.1, "surface_cell": {"a": 4.47, "b": 4.9, "gamma": 90.0}}}, "values": {"mean_surface_energy_J_per_m2": 1.06, "ionisation_energy_eV": [7.48, 5.63], "electron_affinity_eV": [6.89, 5.05], "ionisation_energy_hse06_eV": [8.69, 6.52], "electron_affinity_hse06_eV": [6.63, 4.46], "filled_surface_states_above_valence_top_eV": 0.2, "mean_tensile_surface_stress_averaged_over_directions_N_per_m": -0.1, "outer_atoms_move_out_from_slab_middle_A": [{"O": 0.71}, {"O": 0.07}], "moment_within_spheres_of_topmost_atoms_μB": [{"V": 0.07}, {"V": 0.76}], "their_moment_within_spheres_in_the_crystal_μB": [{"V": 0.84}, {"V": 0.84}]}, "ground_state": {"method": "r²SCAN+U", "program": "dft", "energy_above_hull_meV_per_atom": 0, "magnetic_order": "ferromagnetic"}, "notes_on_the_results": {"notes": ["Relaxing moves O atoms by up to 1.3 Å, so the values are of a face that has rearranged, and may no longer end as it was cut.", "In HSE06 the crystal and the slab may have their open shells in different states, so its band edges are less sure.", "In the slab's middle, the orbitals that have a U started from the crystal's own filling. Near its faces they went on from a thinner slab's, which had started from that too. The free atoms were slightly shaken. Some or all of the outer V ions ended in another filling than the crystal's. The outer ions' other fillings weren't searched, and one may lie lower.", "The remaining notes are on the crystal's structure and ground state.", "The crystal's relaxation began in space group Pbcn with 12 atoms in the primitive cell, and didn't keep that symmetry."]}, "run_times": {"this_property": ["The learned potential PET-OMat, first guess at the structure, which DFT may not use (12 atoms): 8 s on 4 vCPUs (AMD EPYC).", "The learned potential PET-OMat, screening and relaxations of candidate slabs, 4 runs (at most 96 atoms): from 49 s (1 face) to 5.3 min (13 faces) on 16 vCPUs, summing to 9.2 min.", "r²SCAN+U relaxation in a fixed cell, 12 runs (spin-polarised): from 43 s (12 atoms, 300 k-points, 7 steps) to 5.0 min (60 atoms, 25 k-points, cell with vacuum, 6 steps) on 16 vCPUs, summing to 29 min.", "r²SCAN+U single point, 4 runs (12 atoms, spin-polarised): from 21 s (294 k-points) to 36 s (288 k-points) on 4 vCPUs (AMD EPYC), summing to 1.9 min.", "r²SCAN+U single point, 16 runs (spin-polarised): from 11 s (24 atoms, 16 k-points, cell with vacuum) to 11 min (60 atoms, 143 k-points, cell with vacuum) on 16 vCPUs, summing to 29 min.", "r²SCAN+U single point with band energies, 4 runs (spin-polarised, cell with vacuum): from 89 s (36 atoms, 42 k-points, bands at 46 k-points) to 4.0 min (60 atoms, 36 k-points, bands at 38 k-points) on 16 vCPUs (AMD EPYC), summing to 11 min.", "r²SCAN+U single point with band energies, 2 runs (12 atoms, bands at 1 k-point, spin-polarised): 13 s (64 k-points) and 23 s (216 k-points) on 4 vCPUs (AMD EPYC).", "HSE06 single point with band energies (12 atoms, 64 k-points, bands at 4 k-points, spin-polarised): 36 s on 16 vCPUs (AMD EPYC).", "HSE06 single point, 4 runs (spin-polarised, cell with vacuum): from 19 min (24 atoms, 16 k-points) to 59 min (36 atoms, 12 k-points) on 16 vCPUs, summing to 2.7 h.", "Together these used 64 vCPU-hours.", "These runs were for 6 cuts of its faces together."]}}